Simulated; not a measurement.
{"material": "amorphous Sc₀.₉Y₀.₁O₁.₅ on GaN", "family": "amorphous insulators on GaN and silicon carbide", "design": {"channel": "GaN", "host": "Sc", "guest": "Y", "share": 0.1, "nitrogen": 0}, "what": "one cell of amorphous Sc₀.₉Y₀.₁O₁.₅", "formula": "Sc38Y4O63", "method": "Quenched from the melt with the learned potential PET-MAD, which also gave the vibrations, and relaxed with its cell in r²SCAN (our DFT code). The gap with vibrations is from one snapshot, so its difference from the gap at rest is noisy. A gap is at Γ. It passes over one filled level for every 20 anions, and up to as many empty ones that are spread over fewer than ten atoms. Our DFT code is version 0.2.0, and VASP is version 6.6.1, in our patched build r10. PET-MAD gives forces in two ways, as the gradient of its energy and by a quicker direct prediction, which needn't agree with it. This cell was quenched with the gradient, and the glasses in the method's own check against measurements with the direct forces. The optical permittivity is from r²SCAN in VASP.", "check_against_measurements": {"summary": "Barriers for holes were compared with 18 photoemission values from three groups, mostly of simple oxides on GaN. A change of insulator within one group's values was 0.63 eV off, against 1.03 eV for predicting no change, but among the metal oxides alone it was hardly better than predicting no change. Barriers for electrons failed the same check (1.6 eV off, no better than no change), and oxynitrides, the interface's own dipole and the other properties are unchecked.", "properties": {"barrier for holes": {"bar": "missed, with an error in a change of 0.63 eV, where 0.5 was allowed and predicting no change gives 1.03", "least_change_taken_as_resolved": "0.65 eV"}}, "failed": {"barrier for electrons": "an error in a change of 1.63 eV, against a bar of 0.50 and 1.60 for predicting no change"}}, "known_limit": "Against 12 measured cases on GaN and SiC, ten of this method's conduction edges were within about 0.8 eV, as often high as low. MgO's was about 3 eV too low, and that of an oxide of Al and Ti 1.5 eV too high. So a change in the barrier for electrons between insulators was no better than predicting none.", "caveats": ["By our own rule, a cell is partly crystallised if its cations' strongest Bragg peak is over half a perfect crystal's. Glassy ones have 0.15 to 0.4 of it, and some lie between.", "The hybrid's gaps of these glasses can miss those of real films by about 2 eV either way. Silica's is 9.9 eV against a measured 8.9 (Afanas'ev and Stesmans, 2000), and MgO's barriers on GaN are 2.3 eV for holes and 0.1 for electrons, against a measured 1.2 and 2.8 (Supardan and colleagues, 2019)."], "quench_ps": 13.8, "partly_crystallised": false, "density_g_cm3": 3.89, "optical_permittivity_zz": 4.148, "gap_ev": {"r2scan": 4.306, "hse06": 5.467, "dielectric_dependent_pbe0": 6.139, "dielectric_dependent_pbe0_with_vibrations": 5.872}, "cations": {"Sc": {"anions_around": 5.842, "median_bond_angstrom": 2.108}, "Y": {"anions_around": 6.5, "median_bond_angstrom": 2.301}}, "largest_force_left_ev_angstrom": 0.034, "structure_from_learned_potential": {"lattice_angstrom": [[10.97, 0.0, 0.0], [0.0, 10.97, 0.0], [0.0, 0.0, 10.97]], "sites_fractional": [["O", 0.205, 0.0026, 0.1114], ["Sc", 0.0437, 0.6605, 0.8319], ["Sc", 0.1105, 0.1365, 0.0082], ["Y", 0.9936, 0.9381, 0.7021], ["Sc", 0.4688, 0.7445, 0.0728], ["O", 0.3965, 0.7636, 0.5601], ["O", 0.6755, 0.1568, 0.6081], ["Sc", 0.388, 0.0592, 0.2], ["O", 0.0693, 0.8642, 0.5151], ["O", 0.6342, 0.8446, 0.7851], ["Sc", 0.1518, 0.0562, 0.4548], ["O", 0.8543, 0.5681, 0.2321], ["O", 0.2807, 0.7639, 0.1147], ["Sc", 0.9153, 0.8787, 0.094], ["O", 0.5947, 0.9131, 0.5163], ["O", 0.0147, 0.7847, 0.232], ["O", 0.5403, 0.3255, 0.4091], ["O", 0.7597, 0.5661, 0.8152], ["O", 0.8216, 0.7339, 0.4754], ["Sc", 0.5686, 0.221, 0.753], ["O", 0.1335, 0.063, 0.8308], ["O", 0.8181, 0.9347, 0.2545], ["Sc", 0.3298, 0.0875, 0.738], ["O", 0.0332, 0.4275, 0.406], ["O", 0.8291, 0.7178, 0.0572], ["O", 0.2504, 0.7073, 0.3558], ["O", 0.6637, 0.4253, 0.1903], ["Sc", 0.6538, 0.9616, 0.178], ["O", 0.3786, 0.2657, 0.7824], ["O", 0.3097, 0.4474, 0.3335], ["O", 0.1514, 0.7988, 0.76], ["Sc", 0.6423, 0.2841, 0.0689], ["Sc", 0.1809, 0.8645, 0.247], ["Sc", 0.8753, 0.4157, 0.834], ["O", 0.776, 0.3067, 0.9394], ["O", 0.0336, 0.0171, 0.325], ["O", 0.3568, 0.0629, 0.9215], ["O", 0.5267, 0.5708, 0.3922], ["Sc", 0.6917, 0.9721, 0.6579], ["O", 0.2077, 0.5867, 0.5926], ["Sc", 0.1352, 0.3477, 0.2784], ["Y", 0.2309, 0.8764, 0.9447], ["O", 0.4155, 0.812, 0.8921], ["O", 0.9705, 0.5285, 0.9575], ["O", 0.4861, 0.9391, 0.0943], ["O", 0.1919, 0.3316, 0.6356], ["Sc", 0.7529, 0.7479, 0.8916], ["Sc", 0.3891, 0.2442, 0.9779], ["O", 0.9307, 0.3157, 0.6723], ["Sc", 0.609, 0.1609, 0.431], ["Sc", 0.0764, 0.2254, 0.7337], ["Sc", 0.2091, 0.7811, 0.5884], ["O", 0.8003, 0.202, 0.3966], ["O", 0.6163, 0.3869, 0.7136], ["Sc", 0.7, 0.6153, 0.1453], ["Sc", 0.493, 0.4362, 0.2621], ["O", 0.8887, 0.7723, 0.7627], ["Sc", 0.7967, 0.1082, 0.9459], ["O", 0.297, 0.9703, 0.348], ["O", 0.8409, 0.0619, 0.7737], ["Sc", 0.5881, 0.5028, 0.8584], ["Sc", 0.5289, 0.9685, 0.9064], ["O", 0.0409, 0.1136, 0.5924], ["O", 0.4063, 0.447, 0.5703], ["O", 0.6223, 0.6469, 0.6135], ["Sc", 0.312, 0.4586, 0.7293], ["Sc", 0.0659, 0.4576, 0.5778], ["O", 0.6045, 0.1423, 0.9195], ["O", 0.0488, 0.781, 0.9862], ["Sc", 0.2712, 0.6028, 0.2097], ["O", 0.1269, 0.5068, 0.1535], ["O", 0.9705, 0.5527, 0.6967], ["Sc", 0.9216, 0.8695, 0.402], ["Sc", 0.9816, 0.629, 0.1234], ["Sc", 0.3491, 0.299, 0.4774], ["Sc", 0.1211, 0.4231, 0.9848], ["Sc", 0.3505, 0.593, 0.4668], ["Sc", 0.8941, 0.121, 0.2421], ["O", 0.4422, 0.5777, 0.7829], ["O", 0.9498, 0.0598, 0.0543], ["O", 0.1917, 0.5206, 0.8546], ["Y", 0.8431, 0.4046, 0.3367], ["Sc", 0.8133, 0.6295, 0.6298], ["O", 0.6083, 0.6536, 0.9819], ["O", 0.7354, 0.9299, 0.9991], ["Sc", 0.4919, 0.7389, 0.7214], ["O", 0.4385, 0.5747, 0.1499], ["O", 0.8451, 0.9763, 0.5489], ["O", 0.7756, 0.4792, 0.5095], ["O", 0.7299, 0.1384, 0.1438], ["Sc", 0.5974, 0.4652, 0.5474], ["O", 0.2675, 0.9755, 0.6], ["O", 0.2156, 0.2165, 0.3802], ["O", 0.6135, 0.7634, 0.2173], ["O", 0.5355, 0.0357, 0.3155], ["Sc", 0.8593, 0.1672, 0.5732], ["O", 0.4625, 0.2239, 0.1494], ["O", 0.431, 0.1461, 0.5271], ["Sc", 0.4203, 0.9635, 0.4903], ["Y", 0.6325, 0.7411, 0.4261], ["O", 0.5017, 0.0317, 0.7288], ["O", 0.5166, 0.3749, 0.9632], ["O", 0.2243, 0.2786, 0.0557], ["O", 0.9794, 0.2788, 0.2141], ["O", 0.0319, 0.2848, 0.9023]]}, "structure_after_r2scan": {"lattice_angstrom": [[11.228, -0.032, 0.179], [-0.032, 10.919, -0.082], [0.179, -0.082, 10.698]], "sites_fractional": [["O", 0.2014, 0.0026, 0.1121], ["Sc", 0.0412, 0.6617, 0.8297], ["Sc", 0.1059, 0.139, 0.0195], ["Y", 0.9944, 0.9357, 0.6999], ["Sc", 0.4643, 0.7431, 0.0723], ["O", 0.4019, 0.7669, 0.5577], ["O", 0.6772, 0.1569, 0.6168], ["Sc", 0.3886, 0.0608, 0.1997], ["O", 0.0725, 0.8641, 0.5089], ["O", 0.6312, 0.8482, 0.7878], ["Sc", 0.1533, 0.0567, 0.4519], ["O", 0.8452, 0.5644, 0.2357], ["O", 0.2772, 0.7637, 0.1147], ["Sc", 0.913, 0.8752, 0.093], ["O", 0.5979, 0.9223, 0.5121], ["O", 0.0113, 0.7836, 0.2365], ["O", 0.5419, 0.3242, 0.4044], ["O", 0.7601, 0.5611, 0.8151], ["O", 0.8183, 0.7343, 0.4769], ["Sc", 0.563, 0.2269, 0.7628], ["O", 0.1425, 0.0655, 0.8351], ["O", 0.8157, 0.9332, 0.2593], ["Sc", 0.3287, 0.0925, 0.7396], ["O", 0.0372, 0.4221, 0.4049], ["O", 0.8286, 0.7125, 0.0564], ["O", 0.2484, 0.7083, 0.3633], ["O", 0.653, 0.4298, 0.1712], ["Sc", 0.6548, 0.959, 0.18], ["O", 0.3678, 0.2722, 0.786], ["O", 0.3094, 0.4481, 0.3329], ["O", 0.1479, 0.7995, 0.7553], ["Sc", 0.6407, 0.2764, 0.0646], ["Sc", 0.1769, 0.8645, 0.248], ["Sc", 0.8766, 0.4157, 0.8356], ["O", 0.7804, 0.3013, 0.9392], ["O", 0.0328, 0.0183, 0.3245], ["O", 0.3622, 0.0756, 0.9338], ["O", 0.5298, 0.5714, 0.3857], ["Sc", 0.6922, 0.974, 0.658], ["O", 0.2145, 0.5862, 0.5948], ["Sc", 0.1434, 0.3403, 0.2703], ["Y", 0.2257, 0.8752, 0.9428], ["O", 0.4098, 0.8149, 0.8911], ["O", 0.9681, 0.5275, 0.9589], ["O", 0.4894, 0.9381, 0.0962], ["O", 0.1979, 0.3282, 0.6286], ["Sc", 0.7498, 0.7522, 0.8928], ["Sc", 0.378, 0.2549, 0.9834], ["O", 0.9402, 0.3173, 0.6738], ["Sc", 0.6117, 0.1624, 0.436], ["Sc", 0.0813, 0.224, 0.7335], ["Sc", 0.2125, 0.7832, 0.5777], ["O", 0.8025, 0.2029, 0.4006], ["O", 0.6115, 0.3875, 0.705], ["Sc", 0.6971, 0.6148, 0.1454], ["Sc", 0.4893, 0.4316, 0.254], ["O", 0.8882, 0.7727, 0.7656], ["Sc", 0.8025, 0.1062, 0.9464], ["O", 0.2991, 0.9672, 0.3454], ["O", 0.8517, 0.0667, 0.7706], ["Sc", 0.5878, 0.504, 0.8539], ["Sc", 0.5216, 0.9719, 0.9056], ["O", 0.041, 0.1122, 0.5917], ["O", 0.4089, 0.4503, 0.5685], ["O", 0.6218, 0.6456, 0.6172], ["Sc", 0.3122, 0.4616, 0.7309], ["Sc", 0.0759, 0.4581, 0.5773], ["O", 0.6198, 0.1291, 0.9137], ["O", 0.0487, 0.7794, 0.9885], ["Sc", 0.2655, 0.6018, 0.211], ["O", 0.12, 0.5106, 0.1587], ["O", 0.9706, 0.5553, 0.6906], ["Sc", 0.922, 0.8674, 0.4026], ["Sc", 0.9757, 0.6279, 0.1295], ["Sc", 0.3487, 0.299, 0.478], ["Sc", 0.1135, 0.4246, 0.9868], ["Sc", 0.3568, 0.5938, 0.4647], ["Sc", 0.8927, 0.1163, 0.2461], ["O", 0.4397, 0.5778, 0.7903], ["O", 0.9493, 0.0553, 0.0543], ["O", 0.1853, 0.5221, 0.8539], ["Y", 0.8559, 0.4005, 0.3389], ["Sc", 0.8122, 0.6234, 0.628], ["O", 0.6059, 0.6571, 0.9808], ["O", 0.7466, 0.9247, 0.0031], ["Sc", 0.4899, 0.7397, 0.7236], ["O", 0.4294, 0.5719, 0.1439], ["O", 0.8472, 0.9764, 0.5494], ["O", 0.7744, 0.4766, 0.5079], ["O", 0.7295, 0.1374, 0.1481], ["Sc", 0.5964, 0.465, 0.5385], ["O", 0.2668, 0.9785, 0.5983], ["O", 0.2257, 0.2119, 0.3717], ["O", 0.6106, 0.7653, 0.2193], ["O", 0.5307, 0.043, 0.3161], ["Sc", 0.8612, 0.1671, 0.5825], ["O", 0.4587, 0.2358, 0.151], ["O", 0.4316, 0.1508, 0.5345], ["Sc", 0.423, 0.9675, 0.4893], ["Y", 0.6341, 0.7429, 0.429], ["O", 0.4935, 0.032, 0.7282], ["O", 0.527, 0.3548, 0.9405], ["O", 0.2169, 0.2875, 0.0704], ["O", 0.9902, 0.2681, 0.2079], ["O", 0.0333, 0.2816, 0.907]]}, "run_times": ["r²SCAN and HSE06 on the channel's crystal in our DFT code (4 atoms): 11 s on 16 vCPUs (Intel Xeon).", "melt and quench of the insulator on the channel with PET-MAD, 10 runs (287 atoms): 735 to 1,824 s each on 16 vCPUs (AMD EPYC, Intel Xeon).", "r²SCAN relaxation of the stack in our DFT code, 10 runs (377 atoms): 282 to 968 s each on 16 vCPUs (AMD EPYC, Intel Xeon).", "melt, quench and vibrations of the glass with PET-MAD, on its energy's gradient, 6 runs (105 atoms): 3,135 to 3,228 s each on 4 vCPUs (AMD EPYC).", "r²SCAN relaxation of the glass in our DFT code, 6 runs (105 atoms): 88 to 279 s each on 16 vCPUs (AMD EPYC, Intel Xeon).", "levels of the glass in our DFT code, once with HSE06 and twice with dielectric-dependent PBE0, 6 runs (105 atoms): 255 to 567 s each on 16 vCPUs (AMD EPYC, Intel Xeon)."]}